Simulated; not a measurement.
{"formula": "C7H11MnN2O4P", "space_group": "P2_1", "property": "band gap", "method": {"name": "HSE06, without phonons or spin–orbit coupling", "program": "dft", "known_error": "In our tests on eight chalcogenides of divalent manganese, HSE06 missed the measured gap by 0.3 eV on average, and was about 1 eV too narrow in the one oxide."}, "notes": ["Excitations within a partly filled d shell can absorb light far below this gap.", "Coordinates of k are in the reciprocal axes of the conventional cell.", "The remaining notes are on the crystal's structure and ground state.", "r²SCAN+rVV10 can choose the wrong magnetic order, or give one to a crystal that really has none."], "values": {"band_gap_eV": 3.25, "gap_type": "indirect, but nearly direct", "valence_top_at": "zone-boundary point k = (0.5, 0, 0)", "conduction_bottom_at": "Γ", "least_direct_gap_eV": 3.27, "least_direct_gap_at": "zone-boundary point k = (0.5, 0, 0)"}, "structure": {"cell": {"a": 5.071, "b": 10.105, "c": 9.32, "beta": 90.96}, "sites": [["N", "2a", 0.0185, 0, 0.1892], ["N", "2a", 0.2252, 0.7262, 0.7182], ["H", "2a", 0.0498, 0.5936, 0.3987], ["H", "2a", 0.0177, 0.9752, 0.8705], ["H", "2a", 0.1228, 0.3099, 0.7424], ["H", "2a", 0.1616, 0.9868, 0.4063], ["H", "2a", 0.1709, 0.9521, 0.1411], ["H", "2a", 0.2775, 0.0517, 0.9056], ["H", "2a", 0.2872, 0.1173, 0.3001], ["H", "2a", 0.3385, 0.4464, 0.7179], ["H", "2a", 0.3576, 0.3846, 0.4984], ["H", "2a", 0.4087, 0.7408, 0.3165], ["H", "2a", 0.4914, 0.3696, 0.2458], ["Mn", "2a", 0.1377, 0.6698, 0.959], ["C", "2a", 0.0981, 0.6512, 0.6201], ["C", "2a", 0.1102, 0.0599, 0.3235], ["C", "2a", 0.1578, 0.6551, 0.475], ["C", "2a", 0.1936, 0.4031, 0.7897], ["C", "2a", 0.3579, 0.7381, 0.4293], ["C", "2a", 0.4109, 0.8097, 0.6728], ["C", "2a", 0.4854, 0.8175, 0.5305], ["P", "2a", 0.3621, 0.3774, 0.9609], ["O", "2a", 0.0948, 0.0637, 0.868], ["O", "2a", 0.1683, 0.3106, 0.0616], ["O", "2a", 0.3885, 0.7988, 0.0687], ["O", "2a", 0.4275, 0.5186, 0.0111]], "relaxed_in": "r²SCAN+rVV10", "starting_structure": "a measured one from the Crystallography Open Database"}, "ground_state": {"method": "r²SCAN+rVV10", "program": "dft", "energy_above_hull_meV_per_atom": 150, "band_gap_eV": 1.59, "magnetic_order": "antiferromagnetic"}, "notes_on_the_results": {"notes": ["The remaining notes are on the crystal's structure and ground state.", "Its volume ends 5% smaller than in the measured structure from which it began. The calculation leaves out thermal and zero-point expansion."]}, "run_times": {"this_property": ["HSE06 single point with band energies (52 atoms, 16 k-points, bands at 6 k-points, spin-polarised): 3.0 min on 16 vCPUs (AMD EPYC)."]}}